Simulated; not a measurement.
{"formula": "C6H6O2S", "space_group": "P2_1/c", "property": "electric field gradients and quadrupole couplings", "method": {"name": "r²SCAN+rVV10", "program": "dft", "known_error": "In our tests on 74 crystals, 83 quadrupole couplings of various elements lay typically 10% from the measured ones, and within 25% four times in five, though small ones can be far off."}, "notes": ["The gradients are for atoms at rest. Vzz is the tensor's principal value of largest size. A coupling is the size of eQVzz/h, for the isotope's tabulated quadrupole moment Q (Stone, IAEA, INDC(NDS)-0833, 2021). A site's number counts its element's sites in the structure's order.", "Our tests had no ²H. Where water or a CH₃, NH₃ or NH₄ group turns, a measured coupling is an average, and can be far smaller.", "The remaining notes are on the crystal's structure and ground state.", "In a crystal of molecules, the gap in r²SCAN+rVV10 was typically 35 to 45% narrower than by G₀W₀ in our tests."], "caution": "Some of these results are doubtful; see the notes after them.", "values": {"sites": {"C1": {"Vzz_1e21_V_per_m2": -4.24, "asymmetry": 0.18}, "C2": {"Vzz_1e21_V_per_m2": -2.65, "asymmetry": 0.24}, "C3": {"Vzz_1e21_V_per_m2": -3.34, "asymmetry": 0.62}, "C4": {"Vzz_1e21_V_per_m2": 2.26, "asymmetry": 0.3}, "C5": {"Vzz_1e21_V_per_m2": 3.26, "asymmetry": 0.36}, "C6": {"Vzz_1e21_V_per_m2": 1.17, "asymmetry": 0.49}, "H1": {"Vzz_1e21_V_per_m2": 2.72, "asymmetry": 0.1, "isotope": "2H", "quadrupole_coupling_size_MHz": 0.188, "highest_NQR_line_MHz": 0.146}, "H2": {"Vzz_1e21_V_per_m2": 2.84, "asymmetry": 0.03, "isotope": "2H", "quadrupole_coupling_size_MHz": 0.196, "highest_NQR_line_MHz": 0.149}, "H3": {"Vzz_1e21_V_per_m2": 2.89, "asymmetry": 0.06, "isotope": "2H", "quadrupole_coupling_size_MHz": 0.2, "highest_NQR_line_MHz": 0.153}, "H4": {"Vzz_1e21_V_per_m2": 3.24, "asymmetry": 0.15, "isotope": "2H", "quadrupole_coupling_size_MHz": 0.224, "highest_NQR_line_MHz": 0.176}, "H5": {"Vzz_1e21_V_per_m2": 2.78, "asymmetry": 0.03, "isotope": "2H", "quadrupole_coupling_size_MHz": 0.192, "highest_NQR_line_MHz": 0.146}, "H6": {"Vzz_1e21_V_per_m2": 2.74, "asymmetry": 0.04, "isotope": "2H", "quadrupole_coupling_size_MHz": 0.19, "highest_NQR_line_MHz": 0.144}, "O1": {"Vzz_1e21_V_per_m2": 14.8, "asymmetry": 0.74, "Vzz_axis": "at 47° to the line to its nearest atom, an H", "isotope": "17O", "quadrupole_coupling_size_MHz": 9.15, "highest_NQR_line_MHz": 2.53}, "O2": {"Vzz_1e21_V_per_m2": 14.2, "asymmetry": 0.15, "Vzz_axis": "at 31° to its shortest bond (to C)", "isotope": "17O", "quadrupole_coupling_size_MHz": 8.79, "highest_NQR_line_MHz": 2.63}, "S": {"Vzz_1e21_V_per_m2": -17.9, "asymmetry": 0.89, "isotope": "33S", "quadrupole_coupling_size_MHz": 30.0, "highest_NQR_line_MHz": 16.9}}}, "structure": {"cell": {"a": 5.329, "b": 8.504, "c": 13.486, "beta": 99.88}, "sites": [["C", "4e", 0.0661, 0.1331, 0.3066], ["C", "4e", 0.0756, 0.7164, 0.5335], ["C", "4e", 0.1269, 0.1819, 0.4797], ["C", "4e", 0.1353, 0.7321, 0.2117], ["C", "4e", 0.2204, 0.6877, 0.6315], ["C", "4e", 0.2941, 0.1435, 0.5755], ["H", "4e", 0.1453, 0.0677, 0.2503], ["H", "4e", 0.224, 0.1958, 0.639], ["H", "4e", 0.2312, 0.7527, 0.7885], ["H", "4e", 0.2863, 0.575, 0.4791], ["H", "4e", 0.3106, 0.0164, 0.5863], ["H", "4e", 0.4859, 0.1884, 0.5742], ["O", "4e", 0.1398, 0.6437, 0.4531], ["O", "4e", 0.1921, 0.1061, 0.3996], ["S", "4e", 0.4707, 0.5642, 0.6459]], "relaxed_in": "r²SCAN+rVV10", "starting_structure": "a measured one from the Crystallography Open Database"}, "ground_state": {"method": "r²SCAN+rVV10", "program": "dft", "energy_above_hull_meV_per_atom": 239, "magnetic_order": "none"}, "notes_on_the_results": {"notes": ["By Löwdin's projections, O1's p orbital along the axis of Vzz holds 1.33 electrons, and the two across it 1.75 each on average; O2's p orbital along the axis of Vzz holds 1.27 electrons, and the two across it 1.67 each on average. These counts move charge from anions to cations, so they compare only between sites with like neighbours, and to about 0.03 electron. In our tests such counts followed large changes of a gradient, but not always those of about 10%.", "Where the asymmetry is near 1, Vzz's sign and axis say little."]}, "run_times": {"this_property": ["r²SCAN+rVV10 single point with electric field gradients (60 atoms, 72 k-points): 17 s on 16 vCPUs (AMD EPYC).", "r²SCAN+rVV10 single point (60 atoms, 72 k-points): 72 s on 16 vCPUs (Intel Xeon).", "Together these used 24 vCPU-minutes."]}}